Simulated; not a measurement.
{"formula": "ErAu", "space_group": "Pm-3m", "property": "relaxed structure and ground state", "method": {"name": "SCAN", "program": "VASP 6.6.1", "in_general": "The crystal is relaxed with density functional theory in VASP, a plane-wave PAW code, using SCAN, a meta-GGA functional, with spin. DFT starts from a learned potential's guess (PET-MAD or PET-OMat) where that lies near the starting structure, and from the starting structure too where the guess goes far. A few collinear magnetic orders are tried wherever a moment survives, and the relaxation keeps the starting symmetry unless such an order lowers it. All this is at 0 K, for perfectly ordered crystals, without zero-point energy, spin–orbit coupling, a Hubbard U or long-range dispersion forces. VASP gives the energies, forces and stresses, and our own optimiser moves the atoms and the cell, with the stress corrected for the finite cutoff.", "caveats": ["Holding 4f in the core can leave false steps in formation energy against La and Lu, which keep it in the valence. We haven't measured them in SCAN. A frozen 4f shell overstates the lanthanides' contraction. In our r²SCAN tests against measured cells, insulators' volumes were typically 2% too large with Pr or Nd and 1 to 2% too small with Dy to Tm, against 0.5% too large with Y, La or Lu.", "Our PAW files hold the 4f electrons of Er in the core, as those of a trivalent ion, so its 4f moments and levels are left out unless a method treats that shell by name."]}, "notes": ["Er is calculated as trivalent, with its 4f electrons held in the core, so their moment and levels are left out.", "Holding 4f in the core can leave false steps in formation energy against La and Lu, which keep it in the valence. We haven't measured them in SCAN. A frozen 4f shell overstates the lanthanides' contraction. In our r²SCAN tests against measured cells, insulators' volumes were typically 2% too large with Pr or Nd and 1 to 2% too small with Dy to Tm, against 0.5% too large with Y, La or Lu."], "structure": {"cell": {"a": 3.501}, "sites": [["Er", "1a", 0, 0, 0], ["Au", "1b", 0.5, 0.5, 0.5]], "relaxed_in": "SCAN", "starting_structure": "a measured one from the Crystallography Open Database", "before_relaxation": {"space_group": "Pm-3m", "cell": {"a": 3.535}, "sites": [["Er", "1a", 0, 0, 0], ["Au", "1b", 0.5, 0.5, 0.5]]}}, "values": {"volume_Å3_per_atom": 21.46, "density_g_per_cm3": 14.09, "formation_energy_eV_per_atom": -1.123, "band_gap_eV": 0.0, "magnetic_order_without_4f_moments": "none"}, "measured": ["Measured at an unlisted temperature: a = 3.535 Å (McMasters et al., Journal of the Less Common Metals, 1971; COD 1510124). The relaxed volume is 2.9% smaller."], "notes_on_the_results": {"notes": ["Relaxed ErAu: space group Pm-3m, 2 atoms in the primitive cell, 21.46 Å³ per atom, 14.09 g/cm³", "Neighbours: Er has 8 Au at 3.03 Å and 6 Er at 3.50 Å. Au has 8 Er at 3.03 Å and 6 Au at 3.50 Å.", "Formation energy: −1.123 eV per atom, from hcp Er (space group P6_3/mmc, with weak ferromagnetic 5d moments in SCAN) and fcc Au (space group Fm-3m).", "Magnetism: no moments. No lower state came from starting with parallel spins. Er's 4f moment is left out, since its 4f electrons are held in the core.", "Band gap (SCAN): none, so it is a metal. The density of states at the Fermi level, averaged over about 0.1 eV, is 0.43 per eV per atom."]}, "run_times": {"this_calculation": ["VASP, SCAN single point, 3 runs (2 atoms, light settings): from 18 s (11×11×11 k-mesh) to 33 s (11×11×11 k-mesh, spin-polarised) on 4 vCPUs, summing to 71 s.", "The learned potential PET-OMat, finite-difference Hessian to precondition DFT's relaxation, 2 runs (2 atoms): 11 to 13 s each on 4 vCPUs.", "VASP, SCAN relaxation, 2 runs (2 atoms, 3 steps): 63 s (11×11×11 k-mesh) and 85 s (2,916 k-points) on 4 vCPUs (Intel Xeon).", "VASP, SCAN single point with band energies (2 atoms, 11×11×11 k-mesh, bands at 118 k-points): 54 s on 4 vCPUs (Intel Xeon).", "Together these used 20 vCPU-minutes."]}}